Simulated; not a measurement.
{"formula": "ScMg5Pd2", "space_group": "Immm", "property": "plasma frequency and Fermi velocity", "method": {"name": "r²SCAN", "program": "The DFT code and BoltzTraP2 26.3.1", "known_error": "In our tests on 28 metals, its plasma frequencies missed the measured ones by 13% in the median and were mostly too high, most of all in the magnets Fe and FeSn, at 1.7 and 2.6 times the measured."}, "notes": ["BoltzTraP2 interpolated the bands from 560 irreducible k-points. The sums over the Fermi surface are at 300 K, without spin–orbit coupling. The plasma frequency is Drude's, unscreened. All electrons are taken to have one mean free path λ, which isn't calculated. Correlations that make electrons heavier are left out."], "values": {"plasma_frequency_eV": 4.99, "rms_fermi_velocity_1e5_m_per_s": 6.07, "resistivity_times_mean_free_path_1e-16_ohm_m2": 12.8, "lowest_plasma_frequency_eV": 4.96, "highest_plasma_frequency_eV": 5.03, "resistivity_times_mean_free_path_along_best_axis_1e-16_ohm_m2": 12.8, "resistivity_times_mean_free_path_along_worst_axis_1e-16_ohm_m2": 12.9}, "structure": {"cell": {"a": 3.407, "b": 8.707, "c": 10.574}, "sites": [["Sc", "2a", 0, 0, 0], ["Mg", "2d", 0.5, 0, 0.5], ["Mg", "8l", 0, 0.2026, 0.3527], ["Pd", "4j", 0.5, 0, 0.2211]], "relaxed_in": "r²SCAN", "starting_structure": "a calculated one from the Alexandria database"}, "ground_state": {"method": "r²SCAN", "program": "dft", "energy_above_hull_meV_per_atom": 105, "magnetic_order": "none"}, "notes_on_the_results": {"notes": ["The plasma frequency is 5.03 eV along b, 4.99 along c and 4.96 along a, with a root mean square of 4.99. On their own k-mesh, these sums have 0.51 states per eV and atom at the Fermi level.", "The resistivity times λ is 12.8 × 10⁻¹⁶ Ω m² along a, 12.8 along b and 12.9 along c, with a harmonic mean of 12.8."]}, "run_times": {"this_property": ["r²SCAN single point with band energies (8 atoms, 288 k-points, bands at 102 k-points): 26 s on 4 vCPUs (Intel Xeon).", "r²SCAN single point with band energies, 4 runs (8 atoms, 288 k-points): from 8 s (bands at 320 k-points) to 14 s (bands at 560 k-points) on 16 vCPUs, summing to 40 s.", "BoltzTraP2, band interpolation and Boltzmann transport, 3 runs (8 atoms, 6 bands): from 9 s (102 irreducible k-points) to 13 s (560 irreducible k-points) on 4 vCPUs (AMD EPYC), summing to 34 s.", "Together these used 15 vCPU-minutes."]}}